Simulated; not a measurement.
{"formula": "CaLa5Al3", "space_group": "P6_3/mcm", "property": "orbital make-up of the electronic states", "method": {"name": "r²SCAN, with Löwdin's projections of the states", "program": "our DFT code", "known_error": "In our tests on 61 crystals, our DFT code and VASP agreed within 0.05 eV on a centre and 1 point on a share nine times in ten, but another choice of orbitals often changes a share by 10 to 60% of itself, and typically moves a centre by 0.1 eV, or by 0.3 for an early metal's d and 0.7 for a metal's p."}, "notes": ["Our DFT code projects the states on free atoms' orbitals, made orthogonal by Löwdin's method, and our own script averages over energy, so counts and shares are approximate.", "A shell's centre is the mean energy of the middle 80% of its filled states, over all its element's atoms, and its marks are the means around their 10% and 90% points. Its count includes its share of the bonds, so a formally empty shell has one too.", "Energies are from the Fermi level, and states are counted down to −12 eV, or −17 for La 5d and Al 3p. A shell may have gaps between its marks, so its centre is a mean and needn't be a level. Weight in a distant band can pull a mark far out, and the centre too.", "Densities of states are of both spins, and are converged to about 5%, except beside narrow peaks and in dips. Those at the Fermi level are averaged over about 0.1 eV, so beside a steep edge they take in its tail.", "The rest of the states lies in shells that aren't named, such as most elements' outer s, or in no orbital, as between the atoms. Most metals' empty p shells aren't projected on, so their neighbours' counts and shares take in part of that weight.", "The empty d shell of Ca is projected on for the shares, and not for the counts.", "The d shells of Ca and La are wide enough to take in part of the neighbours' states, so their weight in the filled states and at the Fermi level can be too high.", "The f shell of La is empty in the free atom, so its count is mixed in from other states, and its weight in the filled states and at the Fermi level depends much on the projection."], "values": {"filled_shells": {"La 5d": {"electrons_per_atom": 2.3, "centre_eV": -1.35, "lower_mark_eV": -4.0, "upper_mark_eV": -0.3}, "La 4f": {"electrons_per_atom": 0.1, "centre_eV": -0.84, "lower_mark_eV": -2.6, "upper_mark_eV": -0.1}, "Al 3p": {"electrons_per_atom": 2.3, "centre_eV": -1.22, "lower_mark_eV": -2.2, "upper_mark_eV": -0.4}}, "states_at_the_fermi_level_per_eV_per_atom": 0.97, "mean_states_per_eV_per_atom_in_ranges_from_the_fermi_level": {"−1.5 to 0 eV": 1.01, "−0.3 to 0 eV": 0.74, "0 to 0.3 eV": 1.2, "0 to 1.5 eV": 1.13}, "shares_at_the_fermi_level_percent": {"La 5d": 70, "Al 3p": 14, "La 4f": 7, "Ca 3d": 2, "the rest": 7}, "states_at_the_fermi_level_per_eV_per_atom_of_its_element": {"Ca 3d": 0.19, "La 5d": 1.22, "La 4f": 0.13, "Al 3p": 0.39}}, "structure": {"cell": {"a": 9.495, "c": 7.014}, "sites": [["Ca", "2b", 0, 0, 0], ["La", "4d", "1/3", "2/3", 0], ["La", "6g", 0.336, 0, 0.25], ["Al", "6g", 0.6717, 0, 0.25]], "relaxed_in": "r²SCAN", "starting_structure": "a calculated one from the Alexandria database"}, "ground_state": {"method": "r²SCAN", "program": "our DFT code", "energy_above_hull_meV_per_atom": 35, "magnetic_order": "none"}, "notes_on_the_results": {"notes": ["Within 1.5 eV of the Fermi level the density of states, per eV and atom and averaged over about 0.1 eV, is highest (1.81) at the upper end of that range. Within 1.5 eV of the Fermi level it is lowest (0.49) at +0.65 eV."]}, "run_times": {"this_property": ["Our DFT code, r²SCAN single point with density of states, 2 runs (18 atoms, 5×5×5 k-mesh, 640-point k-mesh for the density of states): 31 to 36 s each on 16 vCPUs (AMD EPYC).", "Of these, the runs added for the analysis of the shells (methods run: r²SCAN) used 9.6 vCPU-minutes.", "Of these, the runs added for the analysis of the Fermi level (methods run: r²SCAN) used 8.3 vCPU-minutes.", "A calculation may also rest on runs that weren't added for it."]}}